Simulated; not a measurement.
{"formula": "La2RhCuAs2O2", "space_group": "P-4m2", "property": "phonon spectrum", "method": {"name": "harmonic phonons by finite displacements in r²SCAN", "program": "The DFT code for the forces and phonopy 4.13 for the interpolation, with our own scripts for the force constants and sums", "known_error": "In our tests on crystals that r²SCAN makes metals without moments, the entropy at 298 K was typically 2% from the measured one and at worst 13% too low (13 crystals), the highest optical frequency at Γ, without any longitudinal shift, typically 4% and at worst 14% (14), and the zone's boundary wasn't tested."}, "notes": ["The force constants are from frozen waves at 6 distinct wavevectors, on a superlattice that is at least 8 Å across.", "The electrons are smeared by 0.15 eV, which weakens any anomaly that comes from the Fermi surface.", "The sums over the modes are given whether or not the crystal survives to each temperature, and leave out anharmonicity, thermal expansion and the electrons' part.", "The k-points can move a metal's low modes far: in our tests a denser mesh raised one by half in one metal, and made a large imaginary one real in another.", "An instability that the Fermi surface causes between the calculated wavevectors could be missed, as could a weak one to a uniform strain.", "The Debye temperature is that of a Debye spectrum with the same mean frequency, and can lie far from the usual one, which rests on the sound waves.", "A negative frequency is an imaginary one.", "Wavevectors q are in the reciprocal axes of the conventional cell.", "The remaining notes are on the crystal's structure and ground state.", "r²SCAN binds monovalent Cu in oxides too weakly against divalent Cu and the metal, by about 0.1 eV for each Cu atom in our test against measurement. So it makes Cu₂O unstable against CuO and Cu, though the real one is stable."], "caution": "Some of these results are doubtful; see the notes after them.", "structure": {"cell": {"a": 4.149, "c": 8.467}, "sites": [["La", "2g", 0, 0.5, 0.3595], ["Rh", "1a", 0, 0, 0], ["Cu", "1b", 0.5, 0.5, 0], ["As", "2g", 0, 0.5, 0.851], ["O", "1c", 0.5, 0.5, 0.5], ["O", "1d", 0, 0, 0.5]], "relaxed_in": "r²SCAN", "starting_structure": "a calculated one from the Open Quantum Materials Database"}, "values": {"has_imaginary_modes": false, "highest_frequency_cm-1": 498, "optical_frequencies_at_gamma_cm-1": [60, 60, 64, 64, 84, 122, 122, 123, 180, 198, 198, 202, 206, 237, 237, 297, 297, 300, 402, 408, 408], "frequencies_at_zone_boundary_cm-1": {"Z": [38, 38, 45, 45, 63, 65, 65, 69, 121, 122, 122, 188, 189, 198, 198, 211, 236, 236, 297, 297, 302, 396, 408, 408], "X": [41, 61, 63, 77, 87, 89, 102, 102, 104, 131, 173, 174, 179, 198, 200, 210, 228, 230, 309, 311, 353, 357, 440, 441], "R": [41, 64, 64, 77, 89, 90, 100, 102, 104, 131, 171, 178, 178, 198, 200, 211, 228, 230, 310, 312, 353, 357, 438, 439], "M": [50, 67, 67, 82, 110, 112, 124, 124, 133, 133, 161, 175, 196, 198, 206, 206, 208, 229, 277, 279, 280, 280, 497, 497], "A": [53, 73, 73, 83, 108, 112, 124, 124, 133, 133, 162, 174, 196, 198, 205, 206, 206, 230, 276, 276, 280, 280, 498, 498]}, "dispersion_cm-1": {"(ζ, 0, 0)": {"ζ = 0": [0, 0, 0, 60, 60, 64, 64, 84, 122, 122, 123, 180, 199, 199, 202, 206, 237, 237, 297, 297, 300, 402, 408, 408], "ζ = 1/8*": [-8, 24, 49, 60, 65, 67, 72, 79, 121, 124, 135, 178, 193, 198, 203, 207, 235, 236, 289, 301, 325, 389, 404, 420], "ζ = 1/4*": [29, 39, 60, 67, 76, 77, 81, 93, 117, 127, 156, 175, 182, 198, 201, 210, 232, 233, 286, 314, 365, 371, 393, 436], "ζ = 3/8*": [41, 57, 62, 66, 79, 91, 93, 105, 112, 131, 170, 174, 176, 198, 199, 212, 228, 231, 292, 333, 337, 376, 413, 447], "ζ = 1/2": [41, 61, 63, 77, 87, 89, 102, 102, 104, 131, 173, 174, 179, 198, 200, 210, 228, 230, 309, 311, 353, 357, 440, 441]}, "(ζ, ζ, 0)": {"ζ = 0": [0, 0, 0, 60, 60, 64, 64, 84, 122, 122, 123, 180, 199, 199, 202, 206, 237, 237, 297, 297, 300, 402, 408, 408], "ζ = 1/8": [33, 39, 53, 60, 67, 71, 75, 82, 121, 127, 135, 179, 190, 194, 205, 207, 231, 234, 291, 302, 360, 369, 394, 437], "ζ = 1/4*": [39, 59, 66, 72, 75, 83, 92, 122, 126, 140, 164, 174, 179, 185, 204, 207, 227, 232, 262, 326, 343, 358, 415, 464], "ζ = 3/8*": [51, 60, 79, 83, 86, 99, 118, 128, 130, 137, 169, 175, 187, 190, 202, 206, 216, 230, 261, 299, 307, 309, 476, 489], "ζ = 1/2": [50, 67, 67, 82, 110, 112, 124, 124, 133, 133, 161, 175, 196, 198, 206, 206, 208, 229, 277, 279, 280, 280, 497, 497]}, "(0, 0, ζ)": {"ζ = 0": [0, 0, 0, 60, 60, 64, 64, 84, 122, 122, 123, 180, 199, 199, 202, 206, 237, 237, 297, 297, 300, 402, 408, 408], "ζ = 1/8*": [11, 11, 19, 58, 58, 65, 65, 83, 122, 122, 122, 180, 199, 199, 201, 207, 237, 237, 297, 297, 300, 401, 408, 408], "ζ = 1/4*": [22, 22, 37, 55, 55, 65, 65, 81, 122, 122, 122, 181, 198, 199, 199, 209, 236, 236, 297, 297, 301, 399, 408, 408], "ζ = 3/8*": [32, 32, 49, 49, 52, 65, 65, 76, 121, 122, 122, 184, 193, 199, 199, 211, 236, 236, 297, 297, 302, 397, 408, 408], "ζ = 1/2": [38, 38, 45, 45, 63, 65, 65, 69, 121, 122, 122, 188, 189, 198, 198, 211, 236, 236, 297, 297, 302, 396, 408, 408]}}, "density_of_states": {"bin_width_cm-1": 25, "percent_of_modes": [0, 3, 14, 10, 7, 8, 5, 11, 10, 7, 2, 4, 4, 4, 3, 2, 1, 2, 2, 1]}, "mean_frequency_cm-1": 192, "mean_frequency_by_element_cm-1": {"La": 128, "Rh": 131, "Cu": 125, "As": 158, "O": 353}, "debye_temperature_of_the_mean_frequency_K": 368, "widest_gap_cm-1": 22, "branch_groups": [{"branches": 18, "range_cm-1": [0, 237], "kinetic_energy_percent": {"As": 33, "La": 33, "Cu": 17, "Rh": 17}}, {"branches": 6, "range_cm-1": [259, 498], "kinetic_energy_percent": {"O": 97}}], "zero_point_energy_meV_per_atom": 35.7, "vibrational_free_energy_meV_per_atom": {"50 K": 35, "100 K": 31, "200 K": 12, "298 K": -18, "600 K": -150, "1000 K": -384}, "vibrational_entropy_J_per_K_mol_atoms": {"50 K": 4.3, "100 K": 11.9, "200 K": 24.3, "298 K": 33.0, "600 K": 49.6, "1000 K": 62.2}, "isochoric_heat_capacity_J_per_K_mol_atoms": {"50 K": 7.4, "100 K": 14.6, "200 K": 20.7, "298 K": 22.8, "600 K": 24.4, "1000 K": 24.7}, "isochoric_specific_heat_at_298_K_J_per_g_K": 0.291, "mean_on_site_force_constant_N_per_m": {"La": 161, "Rh": 134, "Cu": 71, "As": 131, "O": 124}, "rms_displacement_along_one_axis_at_298_K_Å": null, "rms_displacement_along_one_axis_at_0_K_Å": null, "rms_displacement_by_axis_at_298_K_Å": null}, "ground_state": {"method": "r²SCAN", "program": "dft", "energy_above_hull_meV_per_atom": 27, "magnetic_order": "none"}, "notes_on_the_results": {"notes": ["No mode is imaginary at the wavevectors that were calculated. Between them the interpolation dips to 13i cm⁻¹ in a few modes, which is probably its own error. Calculated directly at q = (1/8, 1/8, 0), where it gave 13i, the lowest mode is 33 cm⁻¹.", "The zone's boundary is listed only where a wave doubles the cell. The softest mode there has 68% of its kinetic energy on La and 13% on As, and moves the atoms mostly perpendicular to c.", "The displacements are unsettled and may be far off, and the sums at 50 to 200 K are less sure than the rest, since they rest on the longest waves, which the interpolation makes too soft.", "The dispersion's lines are in the reciprocal axes of the conventional cell, and run from Γ up to the wave that doubles the primitive cell. A point with * is interpolated, which is least sure for the lowest branches, and can make a real mode imaginary. On a superlattice under 10 Å across, a low mode with * can be off by half or more, as one was in our test of HfVGe. Here the interpolation may well make the lowest modes too soft."]}, "run_times": {"this_property": ["r²SCAN single point (8 atoms, 576 k-points): 58 s on 4 vCPUs (Intel Xeon).", "r²SCAN single point, 47 runs: from 28 s (8 atoms, 576 k-points) to 12 min (64 atoms, 84 k-points) on 16 vCPUs (Intel Xeon), summing to 1.8 h.", "phonopy, phonon spectrum and thermal properties from given force constants (8 atoms): 1 s on 4 vCPUs (AMD EPYC).", "phonopy, phonon density of states from given force constants (8 atoms): 2 s on 4 vCPUs (AMD EPYC).", "phonopy, phonon dispersion from given force constants (8 atoms): 2 s on 4 vCPUs (AMD EPYC).", "Together these used 29 vCPU-hours."]}}